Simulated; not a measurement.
{"formula": "Rh3Ir2Pt", "space_group": "P4/mmm", "property": "optical response and colour of a metal", "method": {"name": "r²SCAN", "program": "dft", "known_error": "In our tests on 21 metals, its reflectance near 633 nm missed the measured one by 4 percentage points in the median, but by 19 to 28 in copper, TiN and AuAl₂, and in an earlier test by 38 in VN."}, "notes": ["The spectrum is that of independent particles, without local fields or spin–orbit coupling. The free electrons' damping isn't calculated, but taken as 0.1 eV. The transitions between bands are smeared by 0.1 eV, and their lifetimes, which would smooth peaks and dips, are left out.", "A reflectance is a flat surface's at normal incidence, and the colour is that of its mirror reflection in daylight. They and ε are means over polarisations. The film is free-standing and has that mean ε, and the sunlight is AM1.5G. The sphere is far smaller than the wavelength, and a value for a range is a mean over photon energy.", "The lowest plasmon is taken as the first energy at which ε₁ rises through zero with an ε₂ under 2, or under 5 if that zero is sharp."], "structure": {"cell": {"a": 2.709, "c": 11.555}, "sites": [["Rh", "1a", 0, 0, 0], ["Rh", "2g", 0, 0, 0.3265], ["Ir", "2h", 0.5, 0.5, 0.1665], ["Pt", "1d", 0.5, 0.5, 0.5]], "relaxed_in": "r²SCAN", "starting_structure": "a calculated one from the Alexandria database"}, "values": {"unscreened_plasma_energy_of_free_electrons_eV": 8.02, "least_unscreened_plasma_energy_over_polarisations_eV": 7.12, "polarisation_of_plasmon_and_onset": "across c", "lowest_plasmon_eV": null, "interband_onset_eV": null, "reflectance_percent": {"450 nm": 76, "550 nm": 79, "633 nm": 79, "650 nm": 79}, "permittivity_at_633_nm": {"ε1": -32, "ε2": 35}, "interband_ε2": {"0.5 eV": 222, "0.75 eV": 97, "1 eV": 63, "1.25 eV": 49, "1.5 eV": 43, "2 eV": 33, "3 eV": 16, "5 eV": 4.1}, "plasmonic_quality_−ε1/ε2_at_633_nm": 0.9, "colour_CIELAB": {"L*": 91, "a*": -1, "b*": 2, "C*": 3}, "sunlight_absorbed_by_an_opaque_piece_percent": 18, "daylight_through_a_10_nm_film_percent": 10, "width_of_hyperbolic_range_eV": 0.0, "absorption_of_a_small_sphere_in_water_um2_per_um3": {"400 to 700 nm": 6.8, "700 to 1350 nm": 1.6}, "mean_interband_ε2_from_800_to_2500_nm": 80}, "ground_state": {"method": "r²SCAN", "program": "dft", "energy_above_hull_meV_per_atom": 8, "magnetic_order": "none"}, "notes_on_the_results": {"notes": ["The free electrons' plasma energy is 8.02 eV (8.4 across c and 7.1 along c). The plasmon is given for light polarised across c, where the crystal conducts best. That polarisation's ε₁ first rises through zero at 8.97 eV, but with an ε₂ of 2.4 that is too damped to count as a plasmon. With such a loss a zero counts only if its width is under a fifth of its energy, and this one's width is 3.19 eV. That polarisation has no plasmon up to 24 eV.", "For light polarised across c, the ε₂ of the transitions between bands is already over 1 at 0.3 eV, the lowest energy that is looked at, so no onset is given.", "The absorption of a small sphere of it in water has no strong, clear peak between 0.5 and 5 eV, but rises to 76 μm² per μm³ by 5 eV. The sphere's plasmon needs ε₁ near −3.5 and a small ε₂."]}, "run_times": {"this_property": ["r²SCAN single point with independent-particle optics (6 atoms, 676 k-points, 338-point k-mesh for the optics, 113 bands, k·p interpolation between the k-points): 1.7 min on 4 vCPUs (AMD EPYC)."]}}